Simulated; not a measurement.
{"formula": "Co23B6", "space_group": "Fm-3m", "property": "dilute substitutional solute", "of": {"solute": "Si"}, "method": {"name": "r²SCAN supercell, relaxed in a fixed cell and corrected for its strain", "program": "dft", "known_error": "In pure non-magnetic metals, plain r²SCAN missed 22 measured heats of solution by 0.13 eV on average and up to 0.5, 32 changes of volume by 0.6 Å³ and up to 3.8, with transition metals' the worst, and 18 bindings with a vacancy by 0.07 eV and up to 0.2, and all three heats at saturation were 0.3 to 0.7 eV too high; no compound was checked; no magnet was checked in this functional."}, "notes": ["An element's sites are numbered in the order in which the structure lists them.", "The remaining notes are on the crystal's structure and ground state.", "r²SCAN puts the magnetic metals Cr, Fe and Co too low in energy beside many of their compounds, so one that has been made can seem unstable, most of all where that element is among its competing phases.", "r²SCAN can give a metal moments that are too large, or that the real one lacks, and can choose the wrong order."], "structure": {"cell": {"a": 10.373}, "sites": [["Co", "4a", 0, 0, 0], ["Co", "8c", 0.25, 0.25, 0.25], ["Co", "32f", 0.3798, 0.3798, 0.3798], ["Co", "48h", 0, 0.1706, 0.1706], ["B", "24e", 0.2759, 0, 0]], "relaxed_in": "r²SCAN", "starting_structure": "a measured one from the Crystallography Open Database"}, "values": {"replaces": "Co", "site": ["Co", "8c", 0.25, 0.25, 0.25], "heat_of_solution_from_its_element_eV": -1.0, "chemical_potential_of_the_replaced_atom_for_that_heat_from_its_element_eV": 0.0, "heat_of_solution_at_saturation_eV": -0.01, "change_of_volume_Å3_per_solute_atom": -1.6}, "ground_state": {"method": "r²SCAN", "program": "dft", "energy_above_hull_meV_per_atom": 34, "magnetic_order": "ferromagnetic"}, "notes_on_the_results": {"notes": ["One atom of Si took the place of one of Co or B in a ferromagnetic supercell of 116 atoms that repeats every 10.4 Å, and the atoms were relaxed in the fixed cell. Each of five unlike sites was calculated.", "Its heat of solution on Co2 is −1.00 eV, counted from Si (space group Fd-3m), so dissolving it gives off heat. By these energies the host lies above a mixture of other phases, and so can't grow in equilibrium. The conditions that those would set stand in for its growth, with a chemical potential, counted from the element at 0 K, of 0.00 eV for Co. The heat would be −0.64 eV on Co1, −0.41 eV on Co4, −0.12 eV on Co3 and 0.22 eV on B. At saturation the heat on Co2 is −0.01 eV, with chemical potentials, counted from the elements at 0 K, of −0.99 eV for Si and 0.00 eV for Co, in equilibrium with elemental Co, solid CoB from the Materials Project and solid Co₁₉Si₈B₄ from the Materials Project. With little or no cost even then, it may dissolve far beyond the dilute limit, or form a compound that isn't listed. The host lies 34 meV per atom above its competing phases of other formulas, and is taken as level with them for the chemical potentials, which is a convention: setting them by the host and some of those phases could move a heat by many times that much.", "With the Si on Co2, relaxing moves the nearest atoms: 4 Co by 0.03 Å inwards. The Si stays on the site, and as nearest neighbours has 4 Co at 2.31 Å. By the cell's stress and the host's bulk modulus, each atom of Si would shrink the crystal by 1.6 Å³, or 16% of a mean atom's volume. The Si has next to no moment. It changes the crystal's net moment by −4.77 μB.", "On Co1 the Si would change the volume by −0.2 Å³, and has 12 Co at 2.49 Å and 6 B at 2.88 Å. On Co4 it would change the volume by +0.0 Å³, and has 2 B at 2.16 Å and 10 Co at 2.28 to 2.56 Å. On Co3 it would change the volume by +0.6 Å³, and has 3 B at 2.17 Å and 10 Co at 2.33 to 2.53 Å. On B it would change the volume by +9.1 Å³, and has 8 Co at 2.20 Å.", "No site between the atoms was calculated. Each cell was relaxed again after the Si had been pushed 0.3 Å off its place, so that no symmetry could hold it. That gained no more than 0.02 eV. A lower form may still have been missed. Zero-point motion and the entropy of vibrations are left out."]}, "run_times": {"this_property": ["Choice of a supercell, 2 runs: 2 s each on 16 vCPUs (AMD EPYC).", "r²SCAN single point (29 atoms, 8×8×8 k-mesh, spin-polarised): 36 s on 16 vCPUs (AMD EPYC).", "r²SCAN single point, 7 runs (spin-polarised): from 35 s (29 atoms, 8×8×8 k-mesh) to 20 min (116 atoms, 128 k-points) on 16 vCPUs (AMD EPYC), summing to 50 min.", "r²SCAN relaxation in a fixed cell, 15 runs (116 atoms, 3×3×3 k-mesh, spin-polarised): from 81 s (4 steps) to 21 min (6 steps) on 16 vCPUs (AMD EPYC), summing to 2.0 h.", "Together these used 45 vCPU-hours.", "Its runs, timed or not, include those on the perfect crystal, but not any shared ones behind its elements' energies and its competing phases."]}}